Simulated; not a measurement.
{"formula": "CsAg5Te3", "space_group": "P4_2/mnm", "property": "point defect", "of": {"defect": "N on Te's site", "site": ["Te", "8i", 0.1765, 0.6146, 0]}, "method": {"name": "r²SCAN+rVV10 supercell at one k-point, searched from several starting structures in PBEsol, corrected for its size, and set against HSE06's band edges", "program": "VASP 6.6.1, with our DFT code for the band edges and the permittivity, and pydefect 0.10.1 for the correction", "known_error": "Twenty-four acceptors' levels were 0.26 eV from measured ones on average, and mostly too deep; formation energies were 0.5 eV off for Schottky and Frenkel pairs, nearly all in halides, and a like calculation of neutral oxygen vacancies was 0.8 eV off."}, "notes": ["N₂ is taken as no richer than at 1000 K and 1 bar, and all else is at 0 K.", "Only the nearest neighbours are listed, so longer bonds may be left out.", "The remaining notes are on the crystal's structure and ground state.", "The ground state's band edges weren't searched for again with spin–orbit coupling, so its gap with that may be too wide. The ground state's two gaps alone don't show whether spin–orbit coupling has inverted the bands.", "r²SCAN+rVV10 puts Cu's and Ag's filled d levels too high, so such a compound's gap is typically 0.6 to 1.1 eV too narrow, and can close."], "caution": "Some of these results are doubtful; see the notes after them.", "values": {"host_band_gap_eV": 0.52, "stable_charges": [0, -1], "further_charges_may_be_stable": true, "transition_levels": [{"charges": "0/-1", "above_valence_band_eV": null, "below_conduction_band_eV": null}], "formation_energy_with_fermi_level_at_valence_band_top_eV": {"+1": 5.27, "0": null, "-1": 5.0}, "formation_energy_with_fermi_level_in_mid_gap_eV": 4.74, "growth_for_these_energies": {"favours_the_defect": "most", "chemical_potentials_from_elements_at_0_K_eV": {"N": -1.03, "Te": -0.28}, "in_equilibrium_with": ["elemental Ag", "N₂ gas at 1000 K and 1 bar", "solid CsAg₃Te₂ from the Materials Project"]}}, "structure": {"cell": {"a": 14.619, "c": 4.547}, "sites": [["Cs", "4f", 0.1114, 0.1114, 0], ["Ag", "4g", 0.1802, 0.8198, 0], ["Ag", "8i", 0.0143, 0.3977, 0], ["Ag", "8i", 0.211, 0.415, 0], ["Te", "4f", 0.3998, 0.3998, 0], ["Te", "8i", 0.1765, 0.6146, 0]], "relaxed_in": "r²SCAN+rVV10", "starting_structure": "a measured one from the Crystallography Open Database"}, "ground_state": {"method": "r²SCAN+rVV10", "program": "our DFT code", "energy_above_hull_meV_per_atom": 0, "magnetic_order": "none"}, "notes_on_the_results": {"notes": ["Charges from +1 to −1 were calculated, in a supercell of 108 atoms whose images lie 13.6 Å apart. There, at one mean-value k-point, away from Γ, VASP relaxed eleven defect structures with PBEsol, and then, with r²SCAN+rVV10, the best at each charge that the defect held. A relaxation stops, often at its first step in the second functional, once it is predicted to gain under 4 meV more in the first or 8 meV in the second, and that gain is counted. One that runs out of steps may have up to 50 meV left. The size correction (after Kumagai and Oba) uses a static permittivity taken as 15.7 to 19.2 by axis. In our DFT code's perturbation theory with r²SCAN a polar vibration is too near zero in frequency to fix the permittivity, and that vibration is taken as real and very soft. That functional gives this crystal a direct gap of only 0.20 eV, so the permittivity is a rough one, from a coarse k-mesh that avoids the points of high symmetry. Of two sites it is on the one that is lowest at a charge of −1, by 0.25 eV in PBEsol. Its other charges were started only there, and on another site its levels may differ.", "Aligned by the mean electrostatic potential, HSE06's valence-band top lies 0.28 eV below r²SCAN+rVV10's, and its conduction-band bottom 0.09 eV above r²SCAN+rVV10's, whose gap is 0.15 eV with the supercell's settings. These values leave out spin–orbit coupling, which narrows the ground state's gap by 0.09 eV. Unless it is said below, a deep level stays put while those edges move, so its depth changes by that edge's shift.", "The level (0/−1) isn't settled: at a charge of 0, the search for a trapped hole found only one that has at most a quarter of its orbital on any one atom, and whose depth this method can't give. It isn't known whether the defect can turn positive.", "At a charge of −1, it has 5 Ag at 2.11 to 2.59 Å and 1 Cs at 3.92 Å, where Te had 7 Ag at 2.80 to 3.00 Å and 2 Cs at 3.85 Å (of which 1 Cs is now 4.70 Å away and 2 Ag are now 3.34 to 3.67 Å away), and lies 0.9 Å off the site, and 2 Ag atoms have moved 1.2 to 1.3 Å towards the defect's site.", "At a charge of +1 it or the atoms near it can rearrange, but the best such structure that was found misses being stable by 0.29 eV where it comes nearest: it has 5 Ag at 2.17 to 2.35 Å, where Te had 7 Ag at 2.80 to 3.00 Å and 2 Cs at 3.85 Å (of which 2 Cs are now 4.17 to 4.25 Å away and 2 Ag are now 3.22 to 3.46 Å away), and lies 0.7 Å off the site, and one Ag atom has moved 1.3 Å towards the defect's site.", "These further numbers aren't settled. A state at a charge of 0 isn't counted, since a carrier might trap itself more deeply. If it is counted, then by r²SCAN+rVV10's own states, at +1, 0 and −1, (0/−1) lies 0.24 eV below the conduction-band bottom. The formation energy in mid-gap is then 4.73 eV, under the conditions of growth that favour the defect most. At a charge of 0 the search for a trapped hole found one that is bound by 0.14 eV, but only 14% of it lies on its leading atom. The distortion that traps the hole costs 0.13 eV, so that its light would peak at 0.26 eV.", "These numbers aren't settled, and are only for information. With the Fermi level at the valence-band top, the formation energy came out at 4.98 eV or less at a charge of 0. A bound isn't a run's energy, but that of the next charge with a weakly bound carrier added."]}, "run_times": {"this_property": ["Our DFT code, r²SCAN single point (36 atoms, 12 k-points): 41 s on 4 vCPUs (AMD EPYC).", "Our DFT code, r²SCAN single point (36 atoms, 40 k-points): 25 s on 16 vCPUs (AMD EPYC).", "Our DFT code, r²SCAN single point with band energies, 2 runs (36 atoms, 32 k-points): 27 s (bands at 3 k-points) and 40 s (bands at 33 k-points) on 16 vCPUs.", "Our DFT code, HSE06 single point, 2 runs (36 atoms, 6 k-points): 3.0 to 3.5 min each on 32 vCPUs (Intel Xeon).", "Our DFT code, HSE06 single point with band energies (36 atoms, 6 k-points, bands at 3 k-points): 6.0 min on 32 vCPUs (Intel Xeon).", "Our DFT code, r²SCAN single point with band energies (36 atoms, 20 k-points, bands at 4 k-points): 49 s on 16 vCPUs (Intel Xeon).", "Our DFT code, r²SCAN DFPT permittivity and Born charges with their ground state (36 atoms, 12 k-points): 21 min on 16 vCPUs (AMD EPYC).", "Our DFT code, r²SCAN DFPT Γ-point phonons with their ground state (36 atoms, 12 k-points): 8.6 h on 16 vCPUs (Intel Xeon).", "pydefect, finite-size charge corrections, 14 runs: 2 to 7 s each on 4 vCPUs, summing to 44 s.", "Its runs, timed or not, include those on the perfect crystal, and any on an element, but not those behind its hull of competing phases."]}}